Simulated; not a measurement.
{"formula": "La2Sc3Sn4", "space_group": "P2_1/c", "property": "orbital make-up of the electronic states", "method": {"name": "r²SCAN, with Löwdin's projections of the states", "program": "our DFT code", "known_error": "In our tests on 61 crystals, our DFT code and VASP agreed within 0.05 eV on a centre and 1 point on a share nine times in ten, but another choice of orbitals often changes a share by 10 to 60% of itself, and typically moves a centre by 0.1 eV, or by 0.3 for an early metal's d and 0.7 for a metal's p."}, "notes": ["Our DFT code projects the states on free atoms' orbitals, made orthogonal by Löwdin's method, and our own script averages over energy, so counts and shares are approximate.", "A shell's centre is the mean energy of the middle 80% of its filled states, over all its element's atoms, and its marks are the means around their 10% and 90% points. Its count includes its share of the bonds, so a formally empty shell has one too.", "Energies are from the Fermi level, and states are counted down to −12 eV, or −17 for La 5d, Sc 3d, Sn 5s and Sn 5p. A shell may have gaps between its marks, so its centre is a mean and needn't be a level. Weight in a distant band can pull a mark far out, and the centre too.", "Densities of states are of both spins, and are converged to about 5%, except beside narrow peaks and in dips. Those at the Fermi level are averaged over about 0.1 eV, so beside a steep edge they take in its tail.", "The rest of the states lies in shells that aren't named, such as most elements' outer s, or in no orbital, as between the atoms. Most metals' empty p shells aren't projected on, so their neighbours' counts and shares take in part of that weight.", "The d shells of La and Sc are wide enough to take in part of the neighbours' states, so their weight in the filled states and at the Fermi level can be too high.", "The f shell of La is empty in the free atom, so its count is mixed in from other states, and its weight in the filled states and at the Fermi level depends much on the projection.", "These states are calculated without spin–orbit coupling, which would split Sn 5p."], "structure": {"cell": {"a": 8.095, "b": 8.102, "c": 7.933, "beta": 110.35}, "sites": [["La", "4e", 0.3083, 0.1748, 0.4399], ["Sc", "2a", 0, 0, 0], ["Sc", "4e", 0.2476, 0.6602, 0.2535], ["Sn", "4e", 0, 0.1366, 0.639], ["Sn", "4e", 0.4108, 0.5474, 0.6473]], "relaxed_in": "r²SCAN", "starting_structure": "a calculated one from the Alexandria database"}, "values": {"filled_shells": {"La 5d": {"electrons_per_atom": 2.2, "centre_eV": -2.01, "lower_mark_eV": -6.3, "upper_mark_eV": -0.3}, "La 4f": {"electrons_per_atom": 0.1, "centre_eV": -1.3, "lower_mark_eV": -3.9, "upper_mark_eV": -0.2}, "Sc 3d": {"electrons_per_atom": 1.7, "centre_eV": -1.41, "lower_mark_eV": -4.7, "upper_mark_eV": -0.2}, "Sn 5s": {"electrons_per_atom": 1.4, "centre_eV": -7.31, "lower_mark_eV": -8.4, "upper_mark_eV": -5.4}, "Sn 5p": {"electrons_per_atom": 3.1, "centre_eV": -2.02, "lower_mark_eV": -3.9, "upper_mark_eV": -0.8}}, "states_at_the_fermi_level_per_eV_per_atom": 0.6, "mean_states_per_eV_per_atom_in_ranges_from_the_fermi_level": {"−1.5 to 0 eV": 0.72, "−0.3 to 0 eV": 0.67, "0 to 0.3 eV": 0.63, "0 to 1.5 eV": 0.78}, "shares_at_the_fermi_level_percent": {"Sc 3d": 47, "La 5d": 24, "Sn 5p": 20, "La 4f": 3, "Sn 5s": 1, "the rest": 5}, "states_at_the_fermi_level_per_eV_per_atom_of_its_element": {"La 5d": 0.65, "La 4f": 0.077, "Sc 3d": 0.83, "Sn 5s": 0.015, "Sn 5p": 0.27}}, "ground_state": {"method": "r²SCAN", "program": "our DFT code", "energy_above_hull_meV_per_atom": 0, "magnetic_order": "none"}, "notes_on_the_results": {"notes": ["Within 1.5 eV of the Fermi level the density of states, per eV and atom and averaged over about 0.1 eV, is highest (1.21) at the upper end of that range. Within 1.5 eV of the Fermi level it is lowest (0.22) at −0.55 eV."]}, "run_times": {"this_property": ["Our DFT code, r²SCAN single point with density of states (18 atoms, 5×5×5 k-mesh, 648-point k-mesh for the density of states): 1.7 min on 16 vCPUs (AMD EPYC)."]}}